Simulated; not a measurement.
{"formula": "CdUO2(TeO3)2", "space_group": "C2/m", "property": "band gap", "method": {"name": "HSE06, without phonons or spin–orbit coupling, but for the values that name the coupling", "program": "dft", "known_error": ""}, "notes": ["HSE06's band edges were sought on its k-mesh, at points where the ground state's bands lie at or near their edges, and where its own levels pointed to a narrower gap. So a place that symmetry doesn't fix is usually taken from those bands, and is only rough.", "The change that spin–orbit coupling makes to the gap is from HSE06 made self-consistent with it.", "Coordinates of k are in the reciprocal axes of the conventional cell."], "structure": {"cell": {"a": 12.917, "b": 6.014, "c": 5.042, "beta": 110.33}, "sites": [["Cd", "2a", 0, 0, 0], ["U", "2d", 0, 0.5, 0.5], ["Te", "4i", 0.2013, 0, 0.7315], ["O", "4i", 0.1639, 0, 0.3435], ["O", "4i", 0.4141, 0, 0.7151], ["O", "8j", 0.1017, 0.2214, 0.7729]], "relaxed_in": "r²SCAN+rVV10", "starting_structure": "a calculated one from the Alexandria database"}, "values": {"band_gap_eV": 3.82, "gap_type": "indirect, but nearly direct", "valence_top_at": "zone-boundary point k = (0, 0, 0.5)", "conduction_bottom_at": "near k = (0, 0.36, 0.5)", "least_direct_gap_eV": 3.85, "least_direct_gap_at": "zone-boundary point k = (0, 0, 0.5)", "band_gap_with_spin_orbit_eV": 3.65, "least_direct_gap_with_spin_orbit_eV": 3.68}, "ground_state": {"method": "r²SCAN+rVV10", "program": "dft", "energy_above_hull_meV_per_atom": 36, "band_gap_eV": 2.25, "band_gap_with_spin_orbit_eV": 2.09, "magnetic_order": "none"}, "notes_on_the_results": {"notes": ["A uranyl group also absorbs light from about 2.5 eV (Skrodzki et al., 2018, Sci. Rep. 8, 11629), by an excitation within the group, which a band gap leaves out."]}, "run_times": {"this_property": ["HSE06 single point with band energies, 2 runs (12 atoms, bands at 3 k-points): 31 s (30 k-points) and 14 min (48 k-points) on 16 vCPUs (Intel Xeon).", "HSE06+SOC single point with band energies (12 atoms, 30 k-points, bands at 3 k-points): 4.6 min on 16 vCPUs (Intel Xeon).", "Together these used 5.0 vCPU-hours."]}}